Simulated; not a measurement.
{"formula": "BaAg10Ga2", "space_group": "Fmmm", "property": "orbital make-up of the electronic states", "method": {"name": "r²SCAN, with Löwdin's projections of the states", "program": "our DFT code", "known_error": "In our tests on 61 crystals, our DFT code and VASP agreed within 0.05 eV on a centre and 1 point on a share nine times in ten, but another choice of orbitals often changes a share by 10 to 60% of itself, and typically moves a centre by 0.1 eV, or by 0.3 for an early metal's d and 0.7 for a metal's p."}, "notes": ["Our DFT code projects the states on free atoms' orbitals, made orthogonal by Löwdin's method, and our own script averages over energy, so counts and shares are approximate.", "A shell's centre is the mean energy of the middle 80% of its filled states, over all its element's atoms, and its marks are the means around their 10% and 90% points. Its count includes its share of the bonds, so a formally empty shell has one too.", "Energies are from the Fermi level, and states are counted down to −12 eV, or −17 for Ba 5p, Ga 4s and Ga 4p. A shell may have gaps between its marks, so its centre is a mean and needn't be a level. Weight in a distant band can pull a mark far out, and the centre too.", "Densities of states are of both spins, and are converged to about 5%, except beside narrow peaks and in dips. Those at the Fermi level are averaged over about 0.1 eV, so beside a steep edge they take in its tail.", "The empty d shell of Ba is projected on for the shares, and not for the counts.", "The d shell of Ba is wide enough to take in part of the neighbours' states, so its weight at the Fermi level can be too high.", "These states are calculated without spin–orbit coupling, which would split Ba 5p."], "caution": "Some of these results are doubtful; see the notes after them.", "structure": {"cell": {"a": 5.406, "b": 13.253, "c": 14.063}, "sites": [["Ba", "4a", 0, 0, 0], ["Ag", "8e", 0.25, 0.25, 0], ["Ag", "16m", 0, 0.1128, 0.3808], ["Ag", "16m", 0, 0.177, 0.1769], ["Ga", "8d", 0.25, 0, 0.25]], "relaxed_in": "r²SCAN", "starting_structure": "a calculated one from the Alexandria database"}, "values": {"filled_shells": {"Ba 5p": {"electrons_per_atom": 6.0, "centre_eV": -13.86, "lower_mark_eV": -13.9, "upper_mark_eV": -13.3}, "Ag 4d": {"electrons_per_atom": 9.9, "centre_eV": -4.98, "lower_mark_eV": -6.1, "upper_mark_eV": -3.8}, "Ga 4s": {"electrons_per_atom": 1.3, "centre_eV": -6.66, "lower_mark_eV": -9.4, "upper_mark_eV": -1.5}, "Ga 4p": {"electrons_per_atom": 2.7, "centre_eV": -3.41, "lower_mark_eV": -7.4, "upper_mark_eV": -0.6}}, "states_at_the_fermi_level_per_eV_per_atom": 0.28, "mean_states_per_eV_per_atom_in_ranges_from_the_fermi_level": {"−1.5 to 0 eV": 0.28, "−0.3 to 0 eV": 0.26, "0 to 0.3 eV": 0.32, "0 to 1.5 eV": 0.37}, "shares_at_the_fermi_level_percent": {"Ga 4p": 22, "Ba 5d": 14, "Ag 4d": 11, "Ga 4s": 4, "the rest": 50}, "states_at_the_fermi_level_per_eV_per_atom_of_its_element": {"Ba 5d": 0.5, "Ag 4d": 0.039, "Ga 4s": 0.076, "Ga 4p": 0.39}}, "ground_state": {"method": "r²SCAN", "program": "our DFT code", "energy_above_hull_meV_per_atom": 53, "magnetic_order": "none"}, "notes_on_the_results": {"notes": ["Within 1.5 eV of the Fermi level the density of states, per eV and atom and averaged over about 0.1 eV, is highest (0.43) at +0.75 eV. Within 1.5 eV of the Fermi level it is lowest (0.25) at −0.90 eV.", "The rest of the states lies in shells that aren't named, such as most elements' outer s, or in no orbital, as between the atoms. At the Fermi level it is so large that the named shells are a poor description. Most metals' empty p shells aren't projected on, so their neighbours' counts and shares take in part of that weight."]}, "run_times": {"this_property": ["Our DFT code, r²SCAN single point with density of states, 2 runs (13 atoms, 8×8×8 k-mesh, 14×14×14 k-mesh for the density of states): 63 to 84 s each on 16 vCPUs (AMD EPYC).", "Of these, the runs added for the analysis of the shells (methods run: r²SCAN) used 22 vCPU-minutes.", "Of these, the runs added for the analysis of the Fermi level (methods run: r²SCAN) used 17 vCPU-minutes.", "A calculation may also rest on runs that weren't added for it."]}}